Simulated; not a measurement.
{"formula": "Cs2NbV3F12", "space_group": "R-3m", "property": "a calculation that gave no result", "of": {"calculation": "magnetocrystalline anisotropy", "settings": {"functional": "r2SCAN", "self-consistent": false}}, "method": {"name": "magnetocrystalline anisotropy, for the crystal as relaxed in r²SCAN+U (U = 1 eV on V)", "program": "dft"}, "notes": ["The remaining notes are on the crystal's structure and ground state.", "r²SCAN+U can choose the wrong magnetic order, or give one to a crystal that really has none."], "caution": "The crystal's structure or ground state is in some doubt; see the notes after the results.", "structure": {"cell": {"a": 7.573, "c": 18.319}, "sites": [["Cs", "6c", 0, 0, 0.3891], ["Nb", "3a", 0, 0, 0], ["V", "9d", 0.5, 0, 0.5], ["F", "18h", 0.1329, 0.8671, 0.9429], ["F", "18h", 0.1321, 0.8679, 0.1859]], "relaxed_in": "r²SCAN+U (U = 1 eV on V)", "starting_structure": "a calculated one from the Alexandria database"}, "ground_state": {"method": "r²SCAN+U", "program": "dft", "energy_above_hull_meV_per_atom": 37, "magnetic_order": "ferromagnetic"}, "notes_on_the_results": {"notes": ["The anisotropy is not settled, since the spins' response to spin–orbit coupling comes out unstable. An unstable response may be the method's fault, or the calculated collinear order may be no minimum.", "The remaining notes are on the crystal's structure and ground state.", "The Nb ions lie on a symmetry axis and, by a rough count from the net moment, may have their d level partly filled, and no run started from a Jahn–Teller distortion that alternates from ion to ion. So r²SCAN+U could have missed a gap that needs such a distortion, or an order of the orbitals or charges.", "The crystal has moments on Nb, which has no U, and in our tests on such compounds so narrow a gap in r²SCAN+U was typically a seventh of HSE06's."]}, "run_times": {"this_calculation": ["r²SCAN single point with force-theorem magnetic anisotropy, stopped by an error, 3 runs (18 atoms, 5×5×5 k-mesh, spin-polarised): 43 to 56 s each on 16 vCPUs (Intel Xeon), summing to 2.5 min."]}}